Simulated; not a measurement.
{"formula": "CsKNaSb", "space_group": "P-3m1", "property": "Bader charges", "method": {"name": "r²SCAN+rVV10, with Bader's analysis of the density", "program": "our DFT code", "known_error": "In our tests on over 100 crystals, our DFT code's and VASP's mean charges of an element differed by 0.01 e in the median, and by about 0.3 e at most, in perchlorates, where our DFT code's match a calculation with all the electrons."}, "notes": ["A Bader charge is not an oxidation state: in a salt it's usually smaller, and in an alloy it also counts how the atoms share the space.", "Our own script averages the atoms' charges, and gives any maximum of the density on a bond between two like atoms of a non-metal or metalloid to those atoms.", "The values leave out spin–orbit coupling.", "The remaining notes are on the crystal's structure and ground state.", "Without spin–orbit coupling, a narrow gap in r²SCAN+rVV10 of a compound of Sb, Te, Hg or Tl can be too wide as well as too narrow.", "With spin–orbit coupling a gap in r²SCAN+rVV10 is usually too narrow, so it needn't be nearer the real one than the gap without."], "structure": {"cell": {"a": 5.665, "c": 11.687}, "sites": [["Cs", "2d", "1/3", "2/3", 0.0915], ["K", "2d", "1/3", "2/3", 0.4187], ["Na", "2c", 0, 0, 0.279], ["Sb", "2d", "1/3", "2/3", 0.7304]], "relaxed_in": "r²SCAN+rVV10", "starting_structure": "a calculated one from the Open Quantum Materials Database"}, "values": {"mean_charges_e": {"Cs": 0.62, "K": 0.71, "Na": 0.75, "Sb": -2.09}, "mean_basin_volumes_Å3": {"Cs": 43.1, "K": 26.0, "Na": 14.3, "Sb": 76.8}}, "ground_state": {"method": "r²SCAN+rVV10", "program": "our DFT code", "energy_above_hull_meV_per_atom": 11, "magnetic_order": "none"}, "run_times": {"this_property": ["Our DFT code, r²SCAN+rVV10 single point with Bader charges (8 atoms, 196 k-points): 49 s on 4 vCPUs (Intel Xeon)."]}}